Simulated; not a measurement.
{"formula": "WCo2RuP4", "space_group": "P-6m2", "property": "Bader charges", "method": {"name": "r²SCAN, with Bader's analysis of the density", "program": "our DFT code", "known_error": "In our tests on over 100 crystals, our DFT code's and VASP's mean charges of an element differed by 0.01 e in the median, and by about 0.3 e at most, in perchlorates, where our DFT code's match a calculation with all the electrons."}, "notes": ["Sites are numbered by element in the order of the structure's list, and are given only where an element's atoms differ by 0.05 e or more.", "A Bader charge is not an oxidation state: in a salt it's usually smaller, and in an alloy it also counts how the atoms share the space.", "Our own script averages the atoms' charges, and gives any maximum of the density on a bond between two like atoms of a non-metal or metalloid to those atoms.", "Electrons between the atoms, as in an electride, count as an atom's unless the density has a maximum there.", "The values leave out spin–orbit coupling.", "The remaining notes are on the crystal's structure and ground state.", "r²SCAN puts the magnetic metals Cr, Fe and Co too low in energy beside many of their compounds, so one that has been made can seem unstable, most of all where that element is among its competing phases."], "structure": {"cell": {"a": 3.332, "c": 10.761}, "sites": [["W", "1a", 0, 0, 0], ["Co", "2g", 0, 0, 0.2577], ["Ru", "1b", 0, 0, 0.5], ["P", "2h", "1/3", "2/3", 0.1444], ["P", "2i", "2/3", "1/3", 0.3648]], "relaxed_in": "r²SCAN", "starting_structure": "a calculated one from the Open Quantum Materials Database"}, "values": {"mean_charges_e": {"W": 1.03, "Co": 0.21, "Ru": 0.15, "P": -0.4}, "charges_of_unlike_sites_e": {"P1": -0.64, "P2": -0.16}, "mean_basin_volumes_Å3": {"W": 14.1, "Co": 9.5, "Ru": 14.2, "P": 14.1}}, "ground_state": {"method": "r²SCAN", "program": "our DFT code", "energy_above_hull_meV_per_atom": 73, "magnetic_order": "none"}, "run_times": {"this_property": ["Our DFT code, r²SCAN single point with Bader charges (8 atoms, 1,125 k-points): 27 s on 4 vCPUs (AMD EPYC)."]}}